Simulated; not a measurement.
{"formula": "Ba2CuWO6", "space_group": "I4/mmm", "property": "surface energy and band edges", "of": {"face": "(1 0 1)", "termination": "half a plane of Cu, with BaO2 at 1.18 Å beneath it as cut"}, "method": {"name": "r²SCAN on a slab, with HSE06 for the band edges that are marked so", "program": "dft", "known_error": "Magnets with a gap are untested, and on ten faces of other crystals ionisation energies were on average 0.8 eV too low in r²SCAN and 0.4 eV off in HSE06, and up to 1.7 and 1.1 too low."}, "notes": ["The slab was started in the crystal's magnetic order, and no other was tried at the face.", "The band edges are the crystal's own, and leave out the face's states in the gap.", "The moments are sizes, for each element's outermost atoms, however deep those lie. Each is within a sphere whose radius is about 0.4 of its atom's shortest bond, so a change in that bond at the face changes the value by that alone.", "The cut leaves half of one plane on each side, and a face that ends in a whole plane can have very different values.", "The cut breaks 20.8 Ba–O (2.78 to 2.94 Å) and 10.4 Cu–O (1.99 to 2.48 Å) bonds per nm², for the two new faces together.", "The slab's atoms weren't shaken in DFT, so any distortion that orders the orbitals at the face may have been missed. In our tests with a U on six faces whose ions have a choice of orbitals, shaking lowered two surface energies, by 12 and 23%.", "The slab is bare and stoichiometric. A learned potential (PET-OMat) chose its cut and starting positions, from which r²SCAN relaxed it, with its middle held. A reconstruction may have been missed.", "The values leave out spin–orbit coupling.", "The remaining notes are on the crystal's structure and ground state.", "A measured crystal that otherwise matches it is reported with a distortion to a lower symmetry, which the calculated one lacks.", "r²SCAN can choose the wrong magnetic order, or give one to a crystal that really has none."], "caution": "The crystal's structure or ground state is in some doubt; see the notes after the results.", "structure": {"cell": {"a": 5.539, "c": 8.792}, "sites": [["Ba", "4d", 0, 0.5, 0.25], ["Cu", "2a", 0, 0, 0], ["W", "2b", 0, 0, 0.5], ["O", "4e", 0, 0, 0.2824], ["O", "8h", 0.2535, 0.2535, 0]], "relaxed_in": "r²SCAN", "starting_structure": "a measured one from the Crystallography Open Database", "slab": {"atoms": 120, "thickness_A": 28.1, "surface_cell": {"a": 5.89, "b": 9.8, "gamma": 86.0}}}, "values": {"surface_energy_J_per_m2": 0.87, "ionisation_energy_eV": 4.59, "electron_affinity_eV": 3.18, "ionisation_energy_hse06_eV": 5.6, "electron_affinity_hse06_eV": 1.89, "gap_at_face_eV": 0.55, "filled_surface_states_above_valence_top_eV": 0.13, "empty_surface_states_below_conduction_bottom_eV": 0.72, "tensile_surface_stress_averaged_over_directions_N_per_m": -0.5, "outer_atoms_move_out_from_slab_middle_A": {"Cu": -0.79}, "moment_within_spheres_of_topmost_atoms_μB": {"Cu": 0.54}, "their_moment_within_spheres_in_the_crystal_μB": {"Cu": 0.68}}, "ground_state": {"method": "r²SCAN", "program": "dft", "energy_above_hull_meV_per_atom": 12, "magnetic_order": "antiferromagnetic"}, "notes_on_the_results": {"notes": ["Relaxing forms new Cu–O bonds of 1.81 Å in place of severed ones.", "The remaining notes are on the crystal's structure and ground state.", "The crystal's relaxation began in space group I4/m with 10 atoms in the primitive cell, and ended within 0.03 Å of the higher symmetry of space group I4/mmm.", "Without a U, the gap in r²SCAN of a compound with moments on an open d shell can be several times too narrow."]}, "run_times": {"this_property": ["The learned potential PET-OMat, first guess at the structure, which DFT may not use (20 atoms): 11 s on 4 vCPUs (AMD EPYC).", "The learned potential PET-OMat, screening and relaxations of candidate slabs, 4 runs: from 78 s (at most 96 atoms, 1 face) to 6.7 min (at most 96 atoms, 9 faces) on 16 vCPUs (AMD EPYC), summing to 13 min.", "r²SCAN relaxation in a fixed cell, 5 runs (spin-polarised, cell with vacuum): from 96 s (80 atoms, 6 k-points, 7 steps) to 5.5 min (120 atoms, 9 k-points, 8 steps) on 16 vCPUs, summing to 15 min.", "r²SCAN relaxation in a fixed cell (60 atoms, 6 k-points, spin-polarised, cell with vacuum, 5 steps): 5 s on one H100 GPU.", "r²SCAN single point, 3 runs (spin-polarised): from 3 s (20 atoms, 108 k-points) to 6 s (80 atoms, 15 k-points, cell with vacuum) on one H100 GPU, summing to 15 s.", "r²SCAN single point, 7 runs (spin-polarised): from 30 s (40 atoms, 60 k-points) to 4.0 min (120 atoms, 15 k-points, cell with vacuum) on 16 vCPUs (AMD EPYC), summing to 12 min.", "r²SCAN single point, 2 runs (spin-polarised): 65 s (20 atoms, 48 k-points) and 3.8 min (60 atoms, 8 k-points, cell with vacuum) on 4 vCPUs (Intel Xeon).", "r²SCAN single point with band energies, 4 runs (spin-polarised): from 12 s (20 atoms, 32 k-points, bands at 1 k-point) to 8.3 min (120 atoms, 15 k-points, bands at 22 k-points, cell with vacuum) on 16 vCPUs (AMD EPYC), summing to 16 min.", "HSE06 single point with band energies (20 atoms, 32 k-points, bands at 8 k-points, spin-polarised): 69 s on 16 vCPUs (AMD EPYC).", "HSE06 single point, 3 runs (spin-polarised, cell with vacuum): from 4.7 min (60 atoms, 6 k-points) to 11 min (80 atoms, 6 k-points) on 16 vCPUs (AMD EPYC), summing to 24 min.", "Together these used 22 vCPU-hours and 20 s of an H100.", "These runs were for 3 cuts of its faces together."]}}